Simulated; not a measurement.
{"formula": "Zn4Te3Se", "space_group": "P-43m", "property": "phonon-limited carrier mobility", "of": {"carriers": "electrons"}, "method": {"name": "Iterated Boltzmann equation with all phonons and electron–phonon matrix elements in PBEsol at the structure given, dipoles and quadrupoles included, on bands that our own script fitted to HSE06's, with spin–orbit coupling in the bands but not in the permittivities", "program": "ABINIT 10.8.3, and our DFT code for HSE06's bands", "known_error": "It leaves out defects, dopants and two-phonon scattering, and in our tests on ten mobilities it gave 0.7 to 3.2 times the measured value, and typically 1.7 times."}, "notes": ["The mobility is the ordered model's. Order can split the bands' edges, and scattering by disorder is left out, so the disordered alloy's may be several times lower.", "The remaining notes are on the crystal's structure and ground state.", "The gap in r²SCAN+rVV10 is typically 20 to 30% too narrow, by our tests.", "With spin–orbit coupling a gap in r²SCAN+rVV10 is usually too narrow, so it needn't be nearer the real one than the gap without."], "caution": "Some of these results are doubtful; see the notes after them.", "structure": {"cell": {"a": 5.974}, "sites": [["Zn", "4e", 0.2406, 0.2406, 0.2406], ["Te", "3c", 0, 0.5, 0.5], ["Se", "1a", 0, 0, 0]], "relaxed_in": "r²SCAN+rVV10", "starting_structure": "an ordered model of a disordered alloy, made by putting other elements into a structure from the Materials Project or the Crystallography Open Database and relaxing it with the learned potential PET-OMat"}, "values": {"drift_mobility_300K_cm2_per_V_s": 920, "weighted_mobility_300K_cm2_per_V_s": 51, "diffusion_coefficient_300K_cm2_per_s": 24, "momentum_relaxation_time_300K_fs": 79, "acoustic_branches_share_of_resistance_to_nearest_5_percent": 0, "conductivity_mass_300K_in_electron_masses": 0.15, "density_of_states_mass_of_all_valleys_300K_in_electron_masses": 0.14, "effective_density_of_states_300K_1e19_per_cm3": 0.14, "modelled_seebeck_coefficient_at_1e18_per_cm3_300K_microvolt_per_K": -230, "modelled_highest_power_factor_300K_microwatt_per_cm_K2": 9.0, "electronic_permittivity": 7.3, "static_permittivity": 10.0, "highest_phonon_energy_meV": 27}, "ground_state": {"method": "r²SCAN+rVV10", "program": "our DFT code", "energy_above_hull_meV_per_atom": 18, "magnetic_order": "none"}, "notes_on_the_results": {"notes": ["Of the electrons, 90% lie in one valley at Γ and 10% in one valley at R (75 meV further from the gap). HSE06 can misplace one valley against another by 0.1 eV, which could change the mobility severalfold.", "The permittivities are PBEsol's, with its gap widened by 1.06 eV, as much as HSE06 widens it between PBEsol's edges. 1/ε∞ − 1/ε₀, together with the polar phonons' energy, sets how strongly those of long wavelength scatter. At shorter wavelengths the scattering keeps more of PBEsol's own screening.", "The Seebeck coefficient and the power factor are from a model with these carriers alone, in which the conductivity is a power of the energy, fitted to the Boltzmann equation's solution. The power factor is the highest within the doping that the model covers, at about 3 × 10¹⁸ per cm³. The model leaves out scattering by dopants, screening by their carriers, and phonon drag. It also takes all the valleys as one band. Where some lie a little further from the gap, as here, that can leave the power factor too low, by as much as half. In our tests on 19 samples of seven crystals, within the doping that it covers, the model gave 0.3 to 1.4 times the measured Seebeck coefficients, and typically 0.8 times. It gave 1.2 to 6 times four measured power factors. With a third as many wavevectors the power factor is 11% higher.", "With PBEsol's own bands (conductivity mass 0.09 mₑ) and electronic permittivity (8.9), the mobility would be about 2.7 times as high. With a third as many wavevectors for the carriers, the mobility is 22% higher, so a finer mesh would probably lower it further.", "PBEsol's direct gap at the edge is only 0.75 eV, so it mixes the valence and conduction states too much, which tends to make the mobility too high."]}, "run_times": {"this_property": ["ABINIT, PBEsol search for band valleys with its ground state (8 atoms, bands with spin–orbit coupling): 36 min on 32 vCPUs (AMD EPYC).", "ABINIT, PBEsol DFPT electron–phonon coupling with its ground state and iterative Boltzmann mobilities (8 atoms, 3×3×3 q-mesh, k-meshes up to 64×64×64 near the band edge, bands with spin–orbit coupling): 3.3 h on 60 vCPUs (Intel Xeon)."]}}